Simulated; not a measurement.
{"formula": "CsSnI3", "space_group": "Pnma", "property": "relaxed structure and ground state", "method": {"name": "optB86b-vdW", "program": "VASP 6.6.1", "in_general": "The crystal is relaxed with density functional theory in VASP, a plane-wave PAW code, using optB86b-vdW, a nonlocal van der Waals functional, with spin. DFT starts from a learned potential's guess (PET-MAD or PET-OMat) where that lies near the starting structure, and from the starting structure too where the guess goes far. A few collinear magnetic orders are tried wherever a moment survives, and the relaxation keeps the starting symmetry unless such an order lowers it. All this is at 0 K, for perfectly ordered crystals, without zero-point energy, spin–orbit coupling or a Hubbard U. VASP gives the energies, forces and stresses, and our own optimiser moves the atoms and the cell, with the stress corrected for the finite cutoff.", "caveats": ["Spin–orbit coupling, which is left out, may narrow this gap. In our tests on 207 iodides, pooled over methods from PBE and r²SCAN to hybrids and G₀W₀, it took 0.2 eV off the gap in the median, and up to 0.5.", "Two forms have this group. This is the yellow one, and the black perovskite is calculated apart."]}, "structure": {"cell": {"a": 10.394, "b": 4.717, "c": 17.657}, "sites": [["Cs", "4c", 0.084, 0.25, 0.1703], ["Sn", "4c", 0.3427, 0.25, 0.9389], ["I", "4c", 0.2027, 0.25, 0.7888], ["I", "4c", 0.3371, 0.25, 0.5003], ["I", "4c", 0.4663, 0.25, 0.1163]], "relaxed_in": "optB86b-vdW", "starting_structure": "a measured one from the Crystallography Open Database", "before_relaxation": {"space_group": "Pnma", "cell": {"a": 10.349, "b": 4.763, "c": 17.684}, "sites": [["Cs", "4c", 0.0862, 0.25, 0.1696], ["Sn", "4c", 0.343, 0.25, 0.937], ["I", "4c", 0.204, 0.25, 0.7913], ["I", "4c", 0.3334, 0.25, 0.4993], ["I", "4c", 0.4694, 0.25, 0.1182]]}}, "values": {"volume_Å3_per_atom": 43.29, "density_g_per_cm3": 4.85, "formation_energy_eV_per_atom": -0.997, "band_gap_eV": 2.01, "least_direct_gap_eV": 2.09, "magnetic_order": "none"}, "measured": ["Measured at 300 K: a = 10.349 Å, b = 4.763 Å and c = 17.684 Å (Chung et al., Journal of the American Chemical Society, 2012; COD 4117956). The relaxed volume is 0.7% smaller. In the measured cell, the relaxed fractional coordinates put every atom within 0.05 Å of its measured place."], "notes_on_the_results": {"notes": ["Relaxed CsSnI₃: space group Pnma, 20 atoms in the primitive cell, 43.29 Å³ per atom, 4.85 g/cm³", "Neighbours: Cs has 9 I at 3.85 to 4.09 Å. Sn has 6 I at 3.02 to 3.39 Å [SnI₆ octahedron, uneven bonds, angles 85 to 95°]. I1 has 1 Sn at 3.02 Å and 4 Cs (2 at 3.85 and 2 at 3.87 Å). I2 has 2 Sn at 3.20 Å (95° apart) and 3 Cs (2 at 3.91 and 1 at 3.96 Å). I3 has 3 Sn (2 at 3.23 and 1 at 3.39 Å) and 2 Cs at 3.96 and 4.09 Å.", "Formation energy: −0.997 eV per atom, from bcc Cs (space group Im-3m), white Sn (space group I4_1/amd; optB86b-vdW puts this form 23 meV per atom lower than grey Sn) and solid I₂ (space group Cmce).", "Magnetism: no moments survive from a start with parallel spins.", "Band gap (optB86b-vdW): 2.01 eV, indirect, from a point near k = (0, 0.17, 0) to the zone-boundary point k = (0.5, 0, 0.5). The least direct gap is 2.09 eV, at a point near k = (0.4, 0, 0). Spin–orbit coupling, which is left out, may narrow this gap. In our tests on 207 iodides, pooled over methods from PBE and r²SCAN to hybrids and G₀W₀, it took 0.2 eV off the gap in the median, and up to 0.5. Here k is in the reciprocal axes of the conventional cell."]}, "run_times": {"this_calculation": ["VASP, optB86b-vdW single point (20 atoms, 6 k-points, spin-polarised, light settings): 3.4 min on 32 vCPUs (AMD EPYC).", "The learned potential PET-OMat, finite-difference Hessian to precondition DFT's relaxation, 2 runs (20 atoms): 10 to 13 s each on 4 vCPUs (Intel Xeon).", "VASP, optB86b-vdW relaxation, 2 runs (20 atoms): 4.5 min (6 k-points, 4 steps) and 5.7 min (30 k-points, 3 steps) on 32 vCPUs.", "VASP, optB86b-vdW single point with band energies (20 atoms, 12 k-points, bands at 65 k-points): 8.0 min on 32 vCPUs (AMD EPYC).", "Together these used 12 vCPU-hours."]}}